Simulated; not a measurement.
{"formula": "YIn3", "space_group": "Pm-3m", "property": "plasma frequency and Fermi velocity", "method": {"name": "r²SCAN", "program": "The DFT code and BoltzTraP2 26.3.1", "known_error": "In our tests on 28 metals, its plasma frequencies missed the measured ones by 13% in the median and were mostly too high, most of all in the magnets Fe and FeSn, at 1.7 and 2.6 times the measured."}, "notes": ["BoltzTraP2 interpolated the bands from 1240 irreducible k-points. The sums over the Fermi surface are at 300 K, without spin–orbit coupling. The plasma frequency is Drude's, unscreened. All electrons are taken to have one mean free path λ, which isn't calculated. Correlations that make electrons heavier are left out."], "caution": "The crystal's structure or ground state is in some doubt; see the notes after the results.", "structure": {"cell": {"a": 4.614}, "sites": [["Y", "1a", 0, 0, 0], ["In", "3c", 0, 0.5, 0.5]], "relaxed_in": "r²SCAN", "starting_structure": "a measured one from the Crystallography Open Database"}, "values": {"plasma_frequency_eV": 6.41, "rms_fermi_velocity_1e5_m_per_s": 8.79, "resistivity_times_mean_free_path_1e-16_ohm_m2": 11.4}, "ground_state": {"method": "r²SCAN", "program": "dft", "energy_above_hull_meV_per_atom": 0, "magnetic_order": "none"}, "notes_on_the_results": {"notes": ["The remaining notes are on the crystal's structure and ground state.", "Learned potentials relaxed some other structures of this formula and put them higher, and DFT didn't calculate them, so one may still be lower."]}, "run_times": {"this_property": ["r²SCAN single point with band energies, 8 runs (4 atoms, 500 k-points): from 5 s (bands at 40 k-points) to 23 s (bands at 506 k-points) on 4 vCPUs, summing to 96 s.", "r²SCAN single point with band energies (4 atoms, 500 k-points, bands at 1,240 k-points): 19 s on 16 vCPUs (AMD EPYC).", "BoltzTraP2, band interpolation and Boltzmann transport, 5 runs (4 atoms, 3 bands): from 7 s (204 irreducible k-points) to 22 s (1,240 irreducible k-points) on 4 vCPUs (Intel Xeon), summing to 57 s.", "Together these used 15 vCPU-minutes."]}}